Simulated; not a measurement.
{"formula": "Fe3CoAl4", "space_group": "P4/mmm", "property": "surface energy and work function", "of": {"face": "(1 0 0)", "terminations": ["4 Al, with Fe3Co at 1.38 Å beneath it as cut", "Fe3Co, with 4 Al at 1.38 Å beneath it as cut"]}, "method": {"name": "r²SCAN on a slab", "program": "dft", "known_error": "In our r²SCAN tests on four faces of Fe and Ni, work functions were 0.25 to 1.0 eV too low, and Fe's mean surface energy matched measurement; other magnets' are untested."}, "notes": ["Those differ slightly, which adds to the error of any difference between the runs, and can by itself fail a check.", "The slab was started in the crystal's magnetic order, and no other was tried at the face.", "The surface stress is rough: in our test on one face of a metal, it went from 0.8 to 1.9 N/m with the mesh and the thickness.", "The moments are sizes, for each element's outermost atoms, however deep those lie. Each is within a sphere whose radius is about 0.4 of its atom's shortest bond, so a change in that bond at the face changes the value by that alone.", "The slab's two sides differ, so its energy and stress are their means, and any pair of numbers is in the order of the terminations.", "The slab is bare and stoichiometric. A learned potential (PET-OMat) chose its cut and starting positions, from which r²SCAN relaxed it, with its middle held. A reconstruction may have been missed, and no other thickness was tried.", "The remaining notes are on the crystal's structure and ground state.", "r²SCAN puts the magnetic metals Cr, Fe and Co too low in energy beside many of their compounds, so one that has been made can seem unstable, most of all where that element is among its competing phases.", "r²SCAN can give a metal moments that are too large, or that the real one lacks, and can choose the wrong order."], "caution": "The crystal's structure or ground state is in some doubt; see the notes after the results.", "structure": {"cell": {"a": 2.761, "c": 12.864}, "sites": [["Fe", "1a", 0, 0, 0], ["Fe", "2g", 0, 0, 0.2579], ["Co", "1b", 0, 0, 0.5], ["Al", "2h", 0.5, 0.5, 0.1291], ["Al", "2h", 0.5, 0.5, 0.3861]], "relaxed_in": "r²SCAN", "starting_structure": "a calculated one from the Alexandria database", "slab": {"atoms": 64, "thickness_A": 11.0, "surface_cell": {"a": 5.52, "b": 12.86, "gamma": 90.0}}}, "values": {"mean_surface_energy_J_per_m2": 2.6, "work_function_eV": [3.39, 4.29], "mean_tensile_surface_stress_averaged_over_directions_N_per_m": 1.4, "outer_atoms_move_out_from_slab_middle_A": [{"Al": -0.1}, {"Fe": 0.0, "Co": 0.06}], "moment_within_spheres_of_topmost_atoms_μB": [{"Fe": 1.93, "Co": 0.55}, {"Fe": 2.99, "Co": 1.62}], "their_moment_within_spheres_in_the_crystal_μB": [{"Fe": 2.16, "Co": 0.67}, {"Fe": 2.16, "Co": 0.67}]}, "ground_state": {"method": "r²SCAN", "program": "dft", "energy_above_hull_meV_per_atom": 15, "magnetic_order": "antiferromagnetic"}, "notes_on_the_results": {"notes": ["The cut breaks 33.8 Fe–Al (2.56 Å), 11.3 Al–Al (2.76 Å), 11.3 Co–Al (2.44 Å), 8.4 Fe–Fe (2.76 Å) and 2.8 Co–Co (2.76 Å) bonds per nm², for the two new faces together.", "The remaining notes are on the crystal's structure and ground state.", "Against the structure on which the magnetic orders were first compared, the lowest one's relaxation strains the crystal by up to 6.5% and shifts atoms by up to 0.07 Å."]}, "run_times": {"this_property": ["The learned potential PET-OMat, first guess at the structure, which DFT may not use (16 atoms): 15 s on 4 vCPUs (Intel Xeon).", "The learned potential PET-OMat, screening and relaxations of candidate slabs, 4 runs: from 39 s (at most 96 atoms, 1 face) to 2.8 min (at most 96 atoms, 11 faces) on 16 vCPUs (AMD EPYC), summing to 6.0 min.", "r²SCAN relaxation in a fixed cell, 2 runs (spin-polarised, cell with vacuum, 6 steps): 20 s (16 atoms, 100 k-points) and 3.2 min (96 atoms, 21 k-points) on 16 vCPUs.", "r²SCAN single point, 2 runs (spin-polarised): 2.3 min (96 atoms, 40 k-points, cell with vacuum) and 3.0 min (16 atoms, 1,240 k-points) on 16 vCPUs (AMD EPYC).", "r²SCAN single point, 2 runs (16 atoms, spin-polarised): 53 s (196 k-points, cell with vacuum) and 61 s (1,176 k-points) on 4 vCPUs (Intel Xeon).", "r²SCAN relaxation in a fixed cell (16 atoms, 100 k-points, spin-polarised, cell with vacuum, 5 steps): 2.2 min on 16 vCPUs (AMD EPYC).", "r²SCAN single point (16 atoms, 196 k-points, spin-polarised, cell with vacuum): 90 s on 16 vCPUs (AMD EPYC).", "r²SCAN relaxation in a fixed cell (64 atoms, 21 k-points, spin-polarised, cell with vacuum, 5 steps): 1.9 min on 16 vCPUs (AMD EPYC).", "r²SCAN single point, 2 runs (spin-polarised): 75 s (16 atoms, 1,200 k-points) and 1.9 min (64 atoms, 50 k-points, cell with vacuum) on 16 vCPUs.", "Together these used 6.4 vCPU-hours.", "These runs were for 4 cuts of its faces together."]}}